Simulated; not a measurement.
{"formula": "AgRhTeO6", "space_group": "P-31c", "property": "magnetocrystalline anisotropy and orbital moments", "method": {"name": "r²SCAN with spin–orbit coupling, by second variation with a local stand-in for r²SCAN's exchange–correlation kernel in the spins' response", "program": "dft", "known_error": "On 20 ferromagnetic metals in our tests, given their measured structures and orders, it had the measured easy direction for 15 and the anisotropy constant within a factor of two for 10, but another order can reverse its sign."}, "notes": ["These values belong to the calculated collinear order, which may well not be the real one, and another order would have others.", "The finest k-mesh has 1,440 points, with 127 empty bands and a smearing of 0.1 eV.", "The remaining notes are on the crystal's structure and ground state.", "Without a U, r²SCAN can turn an insulating oxide or halide with moments into a metal.", "The magnetic orders were compared without spin–orbit coupling, which is strong on Rh, and can change which is lowest.", "r²SCAN can give a metal moments that are too large, or that the real one lacks, and can choose the wrong order."], "caution": "The crystal's structure or ground state is in some doubt; see the notes after the results.", "structure": {"cell": {"a": 5.178, "c": 9.551}, "sites": [["Ag", "2b", 0, 0, 0], ["Rh", "2c", "1/3", "2/3", 0.25], ["Te", "2d", "2/3", "1/3", 0.25], ["O", "12i", 0.0029, 0.372, 0.6371]], "relaxed_in": "r²SCAN", "starting_structure": "a calculated one from the Alexandria database"}, "values": {"anisotropy_constant_MJ_per_m3": null}, "ground_state": {"method": "r²SCAN", "program": "dft", "energy_above_hull_meV_per_atom": 40, "magnetic_order": "antiferromagnetic"}, "notes_on_the_results": {"notes": ["None of the figures below is given as a value, since it is an oxide or a halide that comes out as a metal, which is often false and then spoils the anisotropy.", "Spin–orbit coupling is added to the collinear state by second variation. In r²SCAN the spin moments within atomic spheres are Rh ±0.47, O ±0.07 μB.", "The spins come out lying in the plane at right angles to [0 0.08 1]. Along [0 0.08 1] they cost 1.90 meV per magnetic atom more, so K = −2.75 MJ/m³, to within about 0.36 from the k-points and their smearing. The order has less symmetry than the crystal, and these directions are for one of its domains.", "Orbital moments within atomic spheres, in second variation, with the spins along [0 0.08 1] and then along [210], and positive where parallel to the atom's spin: Rh 0.026 and 0.060; O 0.002 and 0.003 μB.", "In the calculated order, spins are parallel out to 5.18 Å, and opposed in all of the Rh–Rh pairs at 5.63 Å and in all at 7.65 Å. The real crystal's pattern can be another.", "The remaining notes are on the crystal's structure and ground state.", "A distortion to a lower symmetry strains the crystal by up to 2.1% and shifts atoms by up to 0.05 Å, which is averaged out in the structure that is given."]}, "run_times": {"this_property": ["r²SCAN single point with force-theorem magnetic anisotropy, 2 runs (18 atoms, 180 k-points, spin-polarised): 98 s and 9.6 min (1,440-point k-mesh for the non-self-consistent bands) on 16 vCPUs (AMD EPYC).", "pymatgen, Ewald sums of magnetic dipoles: 1 s on 4 vCPUs (AMD EPYC).", "Together these used 3.0 vCPU-hours."]}}